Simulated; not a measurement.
{"formula": "PbMnI4", "space_group": "C2/m", "property": "band gap", "method": {"name": "HSE06, without phonons or spin–orbit coupling, but for the values that name the coupling", "program": "dft", "known_error": "In our tests on 44 magnetic insulators of 3d metals, HSE06 missed the measured gap, mostly an edge of absorption, by 0.7 eV on average, and was usually too wide."}, "notes": ["Whether the gap is direct is judged in the zone of the magnetic cell, which is twice as large as the crystal's primitive cell and folds its bands.", "Excitations within a partly filled d shell can absorb light far below this gap.", "That is with the moments along c, and is only an estimate, since a magnet's band edges may be other states in the two methods.", "The remaining notes are on the crystal's structure and ground state.", "r²SCAN+U+rVV10 can choose the wrong magnetic order, or give one to a crystal that really has none."], "values": {"band_gap_eV": 3.24, "gap_type": "direct", "least_direct_gap_eV": 3.24, "band_gap_with_spin_orbit_eV": 2.54, "sizes_of_the_largest_moments_within_atomic_spheres_μB": {"Mn": 4.64}}, "structure": {"cell": {"a": 15.674, "b": 4.316, "c": 7.731, "beta": 118}, "sites": [["Pb", "2a", 0, 0, 0], ["Mn", "2d", 0, 0.5, 0.5], ["I", "4i", 0.1228, 0, 0.7645], ["I", "4i", 0.3712, 0, 0.6772]], "relaxed_in": "r²SCAN+U+rVV10 (U = 1.7 eV on Mn)", "starting_structure": "a calculated one from the Alexandria database"}, "ground_state": {"method": "r²SCAN+U+rVV10", "program": "dft", "energy_above_hull_meV_per_atom": 21, "band_gap_eV": 2.89, "band_gap_with_spin_orbit_eV": 2.2, "magnetic_order": "antiferromagnetic"}, "notes_on_the_results": {"notes": ["The gap with spin–orbit coupling is HSE06's, less the 0.70 eV that the coupling takes from the gap in r²SCAN+U+rVV10 on this structure."]}, "run_times": {"this_property": ["HSE06 single point with band energies (12 atoms, 24 k-points, bands at 5 k-points, spin-polarised): 89 s on 16 vCPUs (Intel Xeon).", "PBEsol+U single point (12 atoms, 12 k-points, spin-polarised): 12 s on 4 vCPUs (Intel Xeon).", "HSE06 single point (12 atoms, 24 k-points, spin-polarised): 98 s on 16 vCPUs (Intel Xeon).", "Together these used 51 vCPU-minutes."]}}